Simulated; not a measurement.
{"formula": "MgTiIrCu", "space_group": "F-43m", "property": "Bader charges", "method": {"name": "r²SCAN, with Bader's analysis of the density", "program": "our DFT code", "known_error": "In our tests on over 100 crystals, our DFT code's and VASP's mean charges of an element differed by 0.01 e in the median, and by about 0.3 e at most, in perchlorates, where our DFT code's match a calculation with all the electrons."}, "notes": ["A Bader charge is not an oxidation state: in a salt it's usually smaller, and in an alloy it also counts how the atoms share the space.", "Our own script averages the atoms' charges, and gives any maximum of the density on a bond between two like atoms of a non-metal or metalloid to those atoms.", "Electrons between the atoms, as in an electride, count as an atom's unless the density has a maximum there.", "The values leave out spin–orbit coupling."], "values": {"mean_charges_e": {"Mg": 1.6, "Ti": 1.47, "Ir": -2.38, "Cu": -0.69}, "mean_basin_volumes_Å3": {"Mg": 5.0, "Ti": 9.8, "Ir": 27.3, "Cu": 16.1}}, "structure": {"cell": {"a": 6.153}, "sites": [["Mg", "4a", 0, 0, 0], ["Ti", "4b", 0.5, 0.5, 0.5], ["Ir", "4c", 0.25, 0.25, 0.25], ["Cu", "4d", 0.75, 0.75, 0.75]], "relaxed_in": "r²SCAN", "starting_structure": "a calculated one from the Alexandria database"}, "ground_state": {"method": "r²SCAN", "program": "our DFT code", "energy_above_hull_meV_per_atom": 70, "magnetic_order": "none"}, "run_times": {"this_property": ["Our DFT code, r²SCAN single point with Bader charges (4 atoms, 15×15×15 k-mesh): 23 s on 4 vCPUs (Intel Xeon)."]}}